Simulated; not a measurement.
{"formula": "PdSe2", "space_group": "Pbca", "property": "the optical frequencies, with the atoms that move in each", "method": {"name": "lattice dynamics at Γ, starting from the crystal as relaxed in OFR2", "program": "VASP 6.6.1", "run_in": "OFR2", "as_run": ["VASP calculated the vibrations at Γ from displacements in OFR2, for the relaxed crystal."], "in_general": "The harmonic frequencies at the zone centre of the primitive cell are calculated in the ground state's own method and magnetic order, for a metal or an insulator. They leave out the longitudinal shift, anharmonicity and the rest of the zone, so they can't show that a crystal is stable. Against 15 or more crystals' measurements, r²SCAN's and HSE06's highest frequency was typically 2 or 3% off, more if soft. Our DFT code gives the force constants, or VASP the forces on displaced atoms, from which our own scripts take them. The scripts impose the crystal's symmetry and the acoustic sum rule, and find the modes."}, "notes": ["VASP calculated the vibrations at Γ from displacements in OFR2, for the relaxed crystal."], "structure": {"cell": {"a": 5.754, "b": 5.882, "c": 7.725}, "sites": [["Pd", "4a", 0, 0, 0], ["Se", "8c", 0.112, 0.1192, 0.4059]], "relaxed_in": "OFR2", "starting_structure": "a measured one from the Crystallography Open Database"}, "values": {"lowest_optical_vibration_at_Γ_in_cm⁻¹": 20, "highest_vibration_at_Γ_without_the_longitudinal_shift_in_cm⁻¹": 260}, "notes_on_the_results": {"notes": ["Optical vibrations at Γ in cm⁻¹, each with the element that has the largest share of its kinetic energy: 20 (57% Se), 30 (58% Se), 34 (70% Pd), 66 (89% Pd), 69 (95% Pd), 95 (93% Se), 96 (97% Se), 113 (69% Pd), 117 (62% Se), 121 (71% Se), 123 (69% Se), 129 (55% Se), 131 (54% Se), 141 (100% Se), 142 (100% Se), 143 (100% Se), 148 (100% Se), 200 (100% Se), 201 (100% Se), 210 (62% Pd), 210 (62% Pd), 219 (100% Se), 221 (64% Pd), 222 (64% Pd), 222 (100% Se), 245 (57% Pd), 248 (56% Pd), 248 (100% Se), 248 (100% Se), 251 (54% Pd), 252 (54% Pd), 260 (100% Se), 260 (100% Se).", "Each element's frequency in cm⁻¹, if one of its atoms moved in every primitive cell, all in step, with the other atoms held, as a root mean square over sites and directions: Pd 159 and Se 179. The root mean square of all the frequencies at Γ, with the three acoustic ones as zero, is 173 cm⁻¹."]}, "run_times": {"this_calculation": ["VASP, OFR2 forces in one displaced cell for Γ phonons, 9 runs (12 atoms, 350 k-points): 8.9 to 15 min each on 16 vCPUs (AMD EPYC), summing to 1.8 h."]}}